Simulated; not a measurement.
{"material": "ScCu₂Ga on 6H-SiC(0001)", "family": "contacts to silicon carbide", "design": {"semiconductor": "6H-SiC", "face": "(0001)", "contact": "ScCu2Ga"}, "name": "ScCu₂Ga on 6H-SiC(0001)", "semiconductor": "6H-SiC", "semiconductor_face": "(0001)", "contact": "ScCu2Ga", "contact_structure": "relaxed from COD 1524876", "contact_space_group": "Fm-3m", "spin": "none, so any magnetic order is left out", "terminating_element": null, "segregated_element": null, "method": "Periodic cells of alternating semiconductor and contact, each with two interfaces and its own orientation of the contact, which takes the strain. The learned potential PET-MAD chose each cell's endings and arrangement. Our DFT code then relaxed all but the semiconductor's middle in r²SCAN (PAW, 480 eV). A barrier joins r²SCAN's Fermi level to the bulk's HSE06 band edges through the electrostatic potential in that middle, with spin–orbit coupling in the valence edge. It is the named face's, and the interface energy is the mean of that face's and the opposite one's. The interface energy is against the bulk semiconductor and the strained contact, whose strain energy is the learned potential's, at the chemical potentials given, which are in the middle of any range that is left free, and against the pure element for any added atoms. That with no reservoir has each cell at the potentials that favour it least, of those that the two crystals allow. A relaxation has settled once its forces are under 0.12 eV/Å and the next step promises under 0.03 eV, or once they are under 0.35 eV/Å and two steps have gained under 0.03 eV.", "check_against_measurements": {"summary": "This method failed its comparison with measurements on such contacts. Against 8 published barriers of cleanly laid or reacted contacts on bare 6H-SiC, it was 0.39 eV off (root mean square), and 0.18 eV too high on average. Seven more, on oxygen-covered 3C-SiC, were 0.71 eV too low. Over all 15, the difference between two contacts was 0.51 eV off, which is worse than the 0.41 eV of predicting none, and had the right sign in only 12 of 23 pairs that differ by 0.2 eV or more. Most compounds, and interface energies, are unchecked. The calculated gaps are 0.11 to 0.14 eV under the measured ones in Hara's thesis (Kyoto University). So these values are this method's, and aren't known to be a real contact's.", "properties": {}}, "notes": ["on this polar face the barrier is rough, as the potential's slope in the semiconductor's middle is followed in a straight line to the face", "every interface is clean and at 0 K; the search lets the outer 3 to 4 Å of each crystal mix, which for a reactive metal can take up most or all of the contact, as that may be only 11 Å thick", "the search is short and can miss the lowest arrangement, and the barriers have no image lowering or band bending", "the k-mesh is shifted to leave out the zone's centre, so states at a band's very edge aren't sampled; a negative barrier means that the Fermi level lies in the band, and its size is rough", "VASP supplied the band edges' small steps from the k-mesh to the true extrema, and the spin–orbit shift", "the search could add or remove outer atoms, so the element that meets the contact needn't be the one that usually ends this face"], "electron_barrier_eV": 1.08, "hole_barrier_eV": 1.83, "hse06_band_gap_eV": 2.91, "interface_energy_J_per_m2": 1.16, "interface_energy_with_no_reservoir_J_per_m2": 1.65, "values_are": "means over the cells", "cells_without_a_result": 0, "barrier_standard_error_eV": 0.21, "barrier_standard_error_is": "from these cells' scatter", "chemical_potentials_against_the_elements_eV": {"Si": -0.36, "C": -0.36, "Sc": -0.55, "Cu": -0.27, "Ga": -0.55}, "cells": [{"contact_face": "(111)", "contact_strains_percent": [6.4, 6.4], "area_angstrom2": 73.8, "formula": "C81Cu26Ga12Sc17Si81", "electron_barrier_eV": 0.88, "hole_barrier_eV": 2.03, "interface_energy_J_per_m2": 1.14, "rough_electron_barrier_at_the_opposite_face_eV": 0.94, "k_mesh": [4, 4, 1], "largest_force_eV_per_angstrom": 0.11, "relaxation_settled": true, "thickest_mixed_layer_angstrom": 0.0, "contact_atoms": 55, "contact_atoms_over_3.6_angstrom_from_the_semiconductors": 35, "structure_from_the_learned_potential": {"lattice_angstrom": [[9.23, 0.0, 0.0], [-4.615, 7.993, 0.0], [1.308, -3.541, 34.834]], "species": ["Cu", "Cu", "Cu", "Cu", "Ga", "Ga", "Ga", "Ga", "Cu", "Cu", "Sc", "Cu", "Sc", "Sc", "Sc", "Sc", "C", "C", "C", "C", "C", "C", "C", "C", "C", "Si", "Si", "Si", "Si", "Si", "Si", "Si", "Si", "Si", "C", "C", "C", "C", "C", "C", "C", "C", "C", "Si", "Si", "Si", "Si", "Si", "Si", "Si", "Si", "Si", "C", "C", "C", "C", "C", "C", "C", "C", "C", "Si", "Si", "Si", "Si", "Si", "Si", "Si", "Si", "Si", "C", "C", "C", "C", "C", "C", "C", "C", "C", "Si", "Si", "Si", "Si", "Si", "Si", "Si", "Si", "Si", "C", "C", "C", "C", "C", "C", "C", "C", "C", "Si", "Si", "Si", "Si", "Si", "Si", "Si", "Si", "Si", "C", "C", "C", "C", "C", "C", "C", "C", "C", "Si", "Si", "Si", "Si", "Si", "Si", "Si", "Si", "Si", "C", "C", "C", "C", "C", "C", "C", "C", "C", "Si", "Si", "Si", "Si", "Si", "Si", "Si", "Si", "Si", "C", "C", "C", "C", "C", "C", "C", "C", "C", "Si", "Si", "Si", "Si", "Si", "Si", "Si", "Si", "Si", "C", "C", "C", "C", "C", "C", "C", "C", "C", "Si", "Si", "Si", "Si", "Si", "Si", "Si", "Si", "Si", "Cu", "Cu", "Cu", "Cu", "Cu", "Sc", "Sc", "Sc", "Cu", "Sc", "Cu", "Ga", "Ga", "Ga", "Ga", "Cu", "Cu", "Cu", "Cu", "Sc", "Sc", "Sc", "Sc", "Cu", "Cu", "Cu", "Cu", "Ga", "Ga", "Ga", "Ga", "Cu", "Cu", "Cu", "Cu", "Sc", "Sc", "Sc", "Sc"], "cartesian_positions_angstrom": [[3.255, 7.521, -14.914], [-1.543, 7.198, -14.476], [0.975, 3.42, -14.609], [5.639, 3.464, -14.07], [3.044, 5.015, -14.153], [5.716, 0.513, -13.794], [-1.182, 4.717, -13.835], [0.783, 0.587, -13.749], [0.959, 5.866, -12.512], [3.699, 4.0, -12.245], [3.272, 7.21, -12.248], [4.948, 2.006, -12.105], [7.636, 2.521, -11.999], [6.077, 5.34, -11.969], [-1.412, 7.964, -11.958], [1.49, 2.695, -11.949], [1.549, 6.225, -10.456], [6.166, 3.541, -10.465], [-1.588, 6.251, -10.445], [0.001, 3.481, -10.45], [1.613, 0.927, -10.402], [7.701, 0.842, -10.414], [4.594, 6.23, -10.421], [3.052, 3.547, -10.376], [4.587, 0.894, -10.367], [-1.485, 4.458, -9.81], [0.028, 7.083, -9.794], [1.522, 4.478, -9.793], [6.14, 1.729, -9.763], [4.583, 4.429, -9.766], [0.02, 1.705, -9.747], [-3.113, 7.158, -9.751], [3.107, 1.801, -9.685], [3.057, 7.085, -9.69], [-1.538, 4.44, -7.907], [1.528, 4.438, -7.888], [-0.005, 7.105, -7.889], [6.159, 1.777, -7.875], [4.621, 4.438, -7.878], [0.003, 1.763, -7.861], [-3.085, 7.113, -7.864], [3.08, 1.787, -7.821], [3.067, 7.094, -7.833], [-3.073, 5.33, -7.251], [-1.535, 2.666, -7.25], [-0.004, 5.329, -7.248], [3.076, -0.002, -7.233], [1.532, 2.669, -7.228], [6.14, 0.001, -7.229], [3.071, 5.311, -7.232], [4.626, 2.668, -7.222], [-0.003, -0.004, -7.213], [-0.003, -0.001, -5.334], [7.691, 2.667, -5.354], [6.155, 5.328, -5.355], [-1.539, 7.991, -5.344], [1.534, 2.667, -5.341], [-0.002, 5.33, -5.354], [1.533, 7.994, -5.343], [4.618, 2.666, -5.339], [3.074, 5.322, -5.346], [3.073, 7.101, -4.718], [6.155, 1.778, -4.717], [4.617, 4.441, -4.718], [-3.076, 7.103, -4.718], [-0.002, 1.778, -4.717], [-1.538, 4.441, -4.722], [-0.002, 7.105, -4.717], [3.076, 1.777, -4.719], [1.535, 4.441, -4.717], [3.077, 7.105, -2.831], [6.153, 1.776, -2.831], [4.615, 4.441, -2.831], [-3.077, 7.105, -2.831], [0.0, 1.776, -2.831], [-1.538, 4.441, -2.831], [0.0, 7.105, -2.831], [3.077, 1.776, -2.831], [1.538, 4.441, -2.831], [1.538, 6.217, -2.204], [4.615, 0.888, -2.204], [3.077, 3.553, -2.204], [4.615, 6.217, -2.204], [7.692, 0.888, -2.204], [6.153, 3.553, -2.204], [-1.538, 6.217, -2.204], [1.538, 0.888, -2.204], [0.0, 3.553, -2.204], [1.538, 6.217, -0.317], [4.615, 0.888, -0.317], [3.077, 3.553, -0.317], [4.615, 6.217, -0.317], [7.692, 0.888, -0.317], [6.153, 3.553, -0.317], [-1.538, 6.217, -0.317], [1.538, 0.888, -0.317], [0.0, 3.553, -0.317], [0.0, 0.0, 0.314], [7.692, 2.664, 0.314], [6.153, 5.329, 0.314], [-1.538, 7.993, 0.314], [1.538, 2.664, 0.314], [0.0, 5.329, 0.314], [1.538, 7.993, 0.314], [4.615, 2.664, 0.314], [3.077, 5.329, 0.314], [0.0, 0.0, 2.206], [7.692, 2.664, 2.206], [6.153, 5.329, 2.206], [-1.538, 7.993, 2.206], [1.538, 2.664, 2.206], [0.0, 5.329, 2.206], [1.538, 7.993, 2.206], [4.615, 2.664, 2.206], [3.077, 5.329, 2.206], [1.538, 6.217, 2.831], [4.615, 0.888, 2.831], [3.077, 3.553, 2.831], [4.615, 6.217, 2.831], [7.692, 0.888, 2.831], [6.153, 3.553, 2.831], [-1.538, 6.217, 2.831], [1.538, 0.888, 2.831], [0.0, 3.553, 2.831], [1.545, 6.22, 4.728], [4.615, 0.888, 4.711], [3.08, 3.556, 4.717], [4.611, 6.22, 4.731], [7.693, 0.882, 4.728], [6.147, 3.551, 4.724], [-1.54, 6.223, 4.724], [1.538, 0.884, 4.717], [0.003, 3.551, 4.726], [3.078, 7.105, 5.376], [6.152, 1.767, 5.341], [4.611, 4.448, 5.355], [-3.084, 7.105, 5.355], [0.002, 1.767, 5.345], [-1.544, 4.443, 5.333], [0.007, 7.111, 5.34], [3.076, 1.776, 5.325], [1.548, 4.444, 5.344], [3.077, 1.778, 7.196], [-1.548, 4.446, 7.215], [6.151, 1.762, 7.233], [0.011, 7.115, 7.232], [0.002, 1.762, 7.239], [1.552, 4.448, 7.237], [-3.088, 7.104, 7.259], [4.612, 4.454, 7.259], [3.079, 7.105, 7.314], [-0.004, 5.33, 7.814], [-1.54, 2.667, 7.815], [4.608, 2.662, 7.822], [3.077, 0.01, 7.824], [1.547, 2.661, 7.827], [-3.073, 5.329, 7.886], [1.533, 7.996, 7.915], [3.078, 5.323, 7.93], [-4.608, 7.996, 7.931], [-0.01, 5.328, 9.682], [4.6, 2.66, 9.684], [3.074, 0.016, 9.687], [-1.543, 2.674, 9.686], [1.551, 2.659, 9.703], [-3.066, 5.326, 9.823], [6.142, 0.004, 9.896], [3.075, 5.32, 9.911], [0.008, 0.006, 9.91], [6.142, 1.849, 10.365], [-0.072, 7.072, 10.375], [-1.502, 4.423, 10.391], [-0.008, 1.848, 10.376], [1.468, 4.414, 10.378], [3.088, 1.771, 10.413], [4.654, 4.374, 10.446], [-2.999, 7.109, 10.454], [3.073, 7.11, 10.575], [-0.021, 5.369, 12.252], [7.665, 2.655, 12.216], [5.16, 2.942, 12.38], [-1.508, 7.393, 12.411], [0.842, 3.076, 12.335], [5.614, 0.295, 12.694], [-2.89, 5.229, 12.869], [2.966, 4.629, 12.732], [3.089, 1.785, 12.784], [0.572, 0.46, 12.759], [3.122, 7.093, 12.932], [-0.427, 6.351, 14.56], [6.584, 2.521, 14.438], [1.742, 2.567, 14.572], [4.433, 6.296, 14.717], [2.021, 7.751, 15.151], [4.324, 3.716, 14.858], [-2.651, 7.63, 14.909], [-0.498, 3.852, 14.372], [4.126, 1.074, 15.601], [1.906, 5.108, 15.932], [-0.43, 1.254, 15.901], [-2.599, 4.971, 16.168], [4.005, 6.7, 17.017], [6.27, 2.172, 16.826], [-0.34, 6.564, 17.116], [1.933, 2.392, 16.968], [1.977, 7.829, 17.912], [4.196, 3.603, 17.469], [-2.66, 7.817, 17.563], [-0.166, 3.91, 17.806], [4.251, 0.968, 18.302], [2.356, 5.225, 18.548], [-0.049, 1.229, 18.509], [-2.132, 5.551, 18.746], [2.117, 2.606, 19.528], [0.117, 6.48, 19.917], [6.779, 2.515, 19.413], [4.542, 6.608, 19.589]]}, "structure_relaxed_in_r2scan": {"lattice_angstrom": [[9.23, 0.0, 0.0], [-4.615, 7.993, 0.0], [1.23, -3.466, 34.885]], "species": ["Cu", "Cu", "Cu", "Cu", "Ga", "Ga", "Ga", "Ga", "Cu", "Cu", "Sc", "Cu", "Sc", "Sc", "Sc", "Sc", "C", "C", "C", "C", "C", "C", "C", "C", "C", "Si", "Si", "Si", "Si", "Si", "Si", "Si", "Si", "Si", "C", "C", "C", "C", "C", "C", "C", "C", "C", "Si", "Si", "Si", "Si", "Si", "Si", "Si", "Si", "Si", "C", "C", "C", "C", "C", "C", "C", "C", "C", "Si", "Si", "Si", "Si", "Si", "Si", "Si", "Si", "Si", "C", "C", "C", "C", "C", "C", "C", "C", "C", "Si", "Si", "Si", "Si", "Si", "Si", "Si", "Si", "Si", "C", "C", "C", "C", "C", "C", "C", "C", "C", "Si", "Si", "Si", "Si", "Si", "Si", "Si", "Si", "Si", "C", "C", "C", "C", "C", "C", "C", "C", "C", "Si", "Si", "Si", "Si", "Si", "Si", "Si", "Si", "Si", "C", "C", "C", "C", "C", "C", "C", "C", "C", "Si", "Si", "Si", "Si", "Si", "Si", "Si", "Si", "Si", "C", "C", "C", "C", "C", "C", "C", "C", "C", "Si", "Si", "Si", "Si", "Si", "Si", "Si", "Si", "Si", "C", "C", "C", "C", "C", "C", "C", "C", "C", "Si", "Si", "Si", "Si", "Si", "Si", "Si", "Si", "Si", "Cu", "Cu", "Cu", "Cu", "Cu", "Sc", "Sc", "Sc", "Cu", "Sc", "Cu", "Ga", "Ga", "Ga", "Ga", "Cu", "Cu", "Cu", "Cu", "Sc", "Sc", "Sc", "Sc", "Cu", "Cu", "Cu", "Cu", "Ga", "Ga", "Ga", "Ga", "Cu", "Cu", "Cu", "Cu", "Sc", "Sc", "Sc", "Sc"], "cartesian_positions_angstrom": [[3.328, 7.506, -15.049], [-1.42, 7.178, -14.527], [1.038, 3.443, -14.582], [5.664, 3.484, -14.06], [3.192, 5.063, -14.179], [5.788, 0.438, -13.866], [-1.197, 4.736, -13.875], [0.828, 0.6, -13.807], [1.18, 5.804, -12.566], [3.668, 3.929, -12.297], [3.347, 7.295, -12.299], [4.882, 1.899, -12.249], [7.614, 2.564, -11.957], [6.031, 5.327, -11.952], [-1.4, 7.911, -11.992], [1.493, 2.643, -11.938], [1.543, 6.221, -10.463], [6.167, 3.559, -10.444], [-1.591, 6.244, -10.432], [-0.009, 3.486, -10.439], [1.606, 0.919, -10.38], [7.697, 0.858, -10.412], [4.602, 6.246, -10.417], [3.052, 3.544, -10.378], [4.583, 0.902, -10.394], [-1.494, 4.464, -9.789], [0.035, 7.09, -9.807], [1.527, 4.481, -9.806], [6.122, 1.734, -9.774], [4.565, 4.436, -9.772], [0.013, 1.712, -9.736], [-3.107, 7.154, -9.742], [3.104, 1.794, -9.693], [3.044, 7.085, -9.712], [-1.536, 4.445, -7.893], [1.525, 4.44, -7.891], [-0.009, 7.108, -7.895], [6.153, 1.78, -7.88], [4.615, 4.444, -7.879], [0.002, 1.765, -7.854], [-3.085, 7.115, -7.856], [3.082, 1.789, -7.824], [3.067, 7.101, -7.846], [-3.078, 5.333, -7.25], [-1.539, 2.666, -7.25], [-0.001, 5.334, -7.249], [3.076, 0.004, -7.234], [1.534, 2.671, -7.232], [6.14, 0.003, -7.24], [3.067, 5.319, -7.24], [4.621, 2.672, -7.228], [-0.005, -0.003, -7.217], [-0.005, -0.001, -5.333], [7.69, 2.667, -5.352], [6.153, 5.329, -5.352], [-1.539, 7.993, -5.342], [1.534, 2.668, -5.34], [-0.003, 5.332, -5.351], [1.533, 7.996, -5.347], [4.619, 2.669, -5.338], [3.073, 5.325, -5.346], [3.072, 7.103, -4.718], [6.154, 1.779, -4.718], [4.616, 4.443, -4.718], [-3.076, 7.104, -4.718], [-0.003, 1.779, -4.717], [-1.54, 4.442, -4.722], [-0.003, 7.106, -4.718], [3.076, 1.778, -4.719], [1.534, 4.441, -4.718], [3.077, 7.105, -2.831], [6.153, 1.776, -2.831], [4.615, 4.441, -2.831], [-3.077, 7.105, -2.831], [0.0, 1.776, -2.831], [-1.538, 4.441, -2.831], [0.0, 7.105, -2.831], [3.077, 1.776, -2.831], [1.538, 4.441, -2.831], [1.538, 6.217, -2.204], [4.615, 0.888, -2.204], [3.077, 3.553, -2.204], [4.615, 6.217, -2.204], [7.692, 0.888, -2.204], [6.153, 3.553, -2.204], [-1.538, 6.217, -2.204], [1.538, 0.888, -2.204], [0.0, 3.553, -2.204], [1.538, 6.217, -0.317], [4.615, 0.888, -0.317], [3.077, 3.553, -0.317], [4.615, 6.217, -0.317], [7.692, 0.888, -0.317], [6.153, 3.553, -0.317], [-1.538, 6.217, -0.317], [1.538, 0.888, -0.317], [0.0, 3.553, -0.317], [0.0, 0.0, 0.314], [7.692, 2.664, 0.314], [6.153, 5.329, 0.314], [-1.538, 7.993, 0.314], [1.538, 2.664, 0.314], [0.0, 5.329, 0.314], [1.538, 7.993, 0.314], [4.615, 2.664, 0.314], [3.077, 5.329, 0.314], [0.0, 0.0, 2.206], [7.692, 2.664, 2.206], [6.153, 5.329, 2.206], [-1.538, 7.993, 2.206], [1.538, 2.664, 2.206], [0.0, 5.329, 2.206], [1.538, 7.993, 2.206], [4.615, 2.664, 2.206], [3.077, 5.329, 2.206], [1.538, 6.217, 2.831], [4.615, 0.888, 2.831], [3.077, 3.553, 2.831], [4.615, 6.217, 2.831], [7.692, 0.888, 2.831], [6.153, 3.553, 2.831], [-1.538, 6.217, 2.831], [1.538, 0.888, 2.831], [0.0, 3.553, 2.831], [1.545, 6.22, 4.727], [4.615, 0.886, 4.708], [3.078, 3.555, 4.713], [4.609, 6.22, 4.728], [7.692, 0.88, 4.726], [6.147, 3.55, 4.72], [-1.541, 6.223, 4.72], [1.536, 0.885, 4.712], [0.003, 3.55, 4.724], [3.077, 7.104, 5.382], [6.15, 1.766, 5.34], [4.608, 4.447, 5.35], [-3.086, 7.107, 5.352], [0.001, 1.765, 5.345], [-1.544, 4.443, 5.328], [0.006, 7.11, 5.342], [3.076, 1.775, 5.322], [1.547, 4.444, 5.346], [3.076, 1.775, 7.19], [-1.548, 4.445, 7.2], [6.151, 1.761, 7.226], [0.009, 7.111, 7.229], [0.001, 1.76, 7.236], [1.551, 4.445, 7.237], [-3.09, 7.106, 7.249], [4.606, 4.452, 7.248], [3.076, 7.104, 7.328], [-0.009, 5.325, 7.818], [-1.541, 2.67, 7.812], [4.608, 2.662, 7.818], [3.075, 0.005, 7.827], [1.545, 2.658, 7.831], [-3.074, 5.327, 7.868], [1.525, 7.997, 7.927], [3.076, 5.318, 7.944], [-4.607, 7.996, 7.944], [-0.024, 5.318, 9.679], [4.606, 2.659, 9.675], [3.078, 0.007, 9.687], [-1.544, 2.682, 9.67], [1.554, 2.653, 9.7], [-3.066, 5.324, 9.775], [6.137, 0.004, 9.897], [3.073, 5.309, 9.931], [0.014, 0.007, 9.93], [6.154, 1.857, 10.37], [-0.072, 7.053, 10.39], [-1.515, 4.421, 10.418], [-0.019, 1.87, 10.385], [1.441, 4.406, 10.392], [3.098, 1.764, 10.41], [4.682, 4.378, 10.426], [-2.989, 7.078, 10.439], [3.062, 7.109, 10.609], [0.18, 5.475, 12.405], [7.669, 2.524, 12.311], [5.179, 2.963, 12.397], [-1.512, 7.364, 12.437], [0.804, 3.101, 12.38], [5.565, 0.345, 12.657], [-2.791, 5.174, 12.89], [3.004, 4.637, 12.645], [3.075, 1.792, 12.75], [0.542, 0.417, 12.666], [3.033, 7.113, 13.008], [-0.436, 6.374, 14.631], [6.58, 2.525, 14.513], [1.739, 2.532, 14.545], [4.44, 6.285, 14.684], [1.913, 7.79, 15.198], [4.315, 3.692, 14.787], [-2.652, 7.678, 14.844], [-0.514, 3.857, 14.442], [4.11, 1.091, 15.665], [1.95, 5.113, 15.888], [-0.413, 1.12, 15.858], [-2.641, 5.007, 16.197], [4.115, 6.552, 17.055], [6.347, 2.061, 16.866], [-0.291, 6.555, 17.148], [1.859, 2.397, 16.946], [2.072, 7.784, 17.97], [4.182, 3.555, 17.406], [-2.641, 7.856, 17.611], [-0.124, 3.976, 17.804], [4.321, 1.0, 18.359], [2.405, 5.216, 18.541], [-0.085, 1.312, 18.478], [-2.178, 5.596, 18.749], [2.121, 2.599, 19.505], [0.087, 6.547, 19.941], [6.822, 2.584, 19.425], [4.522, 6.711, 19.655]]}}, {"contact_face": "(111)", "contact_strains_percent": [-6.1, -6.1], "area_angstrom2": 57.4, "formula": "C63Cu26Ga13Sc16Si63", "electron_barrier_eV": 1.29, "hole_barrier_eV": 1.62, "interface_energy_J_per_m2": 1.17, "rough_electron_barrier_at_the_opposite_face_eV": 1.11, "k_mesh": [4, 4, 1], "largest_force_eV_per_angstrom": 0.074, "relaxation_settled": true, "thickest_mixed_layer_angstrom": 0.5, "contact_atoms": 55, "contact_atoms_over_3.6_angstrom_from_the_semiconductors": 39, "structure_from_the_learned_potential": {"lattice_angstrom": [[-1.538, 7.993, 0.0], [-6.153, -5.329, 0.0], [2.436, -0.242, 37.678]], "species": ["Ga", "Cu", "Ga", "Ga", "Cu", "Cu", "Ga", "Cu", "Cu", "Cu", "Cu", "Cu", "Ga", "Si", "Sc", "Sc", "Sc", "Sc", "C", "C", "C", "C", "C", "C", "C", "Si", "Si", "Si", "Si", "Si", "Si", "Si", "C", "C", "C", "C", "C", "C", "C", "Si", "Si", "Si", "Si", "Si", "Si", "Si", "C", "C", "C", "C", "C", "C", "C", "Si", "Si", "Si", "Si", "Si", "Si", "Si", "C", "C", "C", "C", "C", "C", "C", "Si", "Si", "Si", "Si", "Si", "Si", "Si", "C", "C", "C", "C", "C", "C", "C", "Si", "Si", "Si", "Si", "Si", "Si", "Si", "C", "C", "C", "C", "C", "C", "C", "Si", "Si", "Si", "Si", "Si", "Si", "Si", "C", "C", "C", "C", "C", "C", "C", "Si", "Si", "Si", "Si", "Si", "Si", "Si", "C", "C", "C", "C", "C", "C", "C", "Si", "Si", "Si", "Si", "Si", "Si", "Si", "C", "C", "C", "C", "C", "C", "C", "Si", "Si", "Si", "Si", "Si", "Si", "Sc", "Cu", "Cu", "Sc", "Cu", "Sc", "Sc", "Cu", "Cu", "Cu", "Cu", "Cu", "Ga", "Ga", "Ga", "Cu", "Ga", "Cu", "Sc", "Sc", "Sc", "Sc", "Cu", "Cu", "Cu", "Cu", "Ga", "Ga", "Ga", "Ga", "Cu", "Cu", "Cu", "Cu", "Sc", "Sc", "Sc", "Sc"], "cartesian_positions_angstrom": [[-0.328, 0.722, -15.671], [-6.472, 1.548, -15.272], [-1.16, 4.67, -15.311], [-3.432, -1.945, -14.769], [-2.575, 0.34, -14.772], [-5.824, -2.477, -14.675], [-4.215, 1.996, -14.548], [-3.471, 4.275, -14.693], [-5.878, 3.667, -14.145], [-2.52, 6.627, -14.124], [-5.051, -0.289, -13.892], [-1.939, 2.614, -13.745], [-0.505, 0.783, -13.025], [-6.622, -1.335, -12.445], [-6.227, 1.543, -12.254], [-3.092, 0.188, -11.972], [-2.874, 5.116, -11.996], [-4.535, -2.889, -11.963], [-3.063, -1.782, -10.522], [-6.128, -1.82, -10.482], [-1.613, 0.871, -10.396], [-4.631, 0.93, -10.434], [-1.5, 6.213, -10.39], [-6.16, 3.515, -10.382], [-3.05, 3.615, -10.346], [-6.219, -3.618, -9.807], [-3.094, 1.86, -9.777], [-4.631, -0.862, -9.801], [-1.503, -0.887, -9.781], [-1.484, 4.428, -9.742], [-4.604, 4.4, -9.732], [-6.145, 1.783, -9.676], [-4.614, -0.895, -7.905], [-6.165, -3.554, -7.895], [-1.545, -0.898, -7.882], [-3.086, 1.782, -7.869], [-4.622, 4.451, -7.855], [-1.516, 4.436, -7.855], [-6.152, 1.772, -7.82], [-3.079, 0.0, -7.255], [-4.628, -2.667, -7.25], [-3.07, 5.325, -7.239], [-0.012, 0.003, -7.235], [-1.542, 2.659, -7.235], [-4.611, 2.671, -7.216], [-6.144, -0.009, -7.221], [-4.621, -2.664, -5.354], [-6.149, -0.003, -5.337], [-3.08, -0.003, -5.357], [-4.614, 2.667, -5.334], [-0.004, 0.001, -5.346], [-1.539, 2.661, -5.344], [-3.074, 5.328, -5.348], [-6.155, -3.552, -4.718], [-1.538, 4.438, -4.718], [-4.613, -0.891, -4.717], [-6.154, 1.777, -4.717], [-1.541, -0.889, -4.721], [-3.076, 1.773, -4.718], [-4.616, 4.444, -4.72], [-6.153, -3.553, -2.831], [-1.538, 4.441, -2.831], [-4.615, -0.888, -2.831], [-6.153, 1.776, -2.831], [-1.538, -0.888, -2.831], [-3.077, 1.776, -2.831], [-4.615, 4.441, -2.831], [-1.538, 0.888, -2.204], [-3.077, 3.553, -2.204], [-6.153, -1.776, -2.204], [-1.538, 6.217, -2.204], [-3.077, -1.776, -2.204], [-4.615, 0.888, -2.204], [-6.153, 3.553, -2.204], [-1.538, 0.888, -0.317], [-3.077, 3.553, -0.317], [-6.153, -1.776, -0.317], [-1.538, 6.217, -0.317], [-3.077, -1.776, -0.317], [-4.615, 0.888, -0.317], [-6.153, 3.553, -0.317], [-4.615, -2.664, 0.314], [-6.153, 0.0, 0.314], [-3.077, 0.0, 0.314], [-4.615, 2.664, 0.314], [0.0, 0.0, 0.314], [-1.538, 2.664, 0.314], [-3.077, 5.329, 0.314], [-4.615, -2.664, 2.206], [-6.153, 0.0, 2.206], [-3.077, 0.0, 2.206], [-4.615, 2.664, 2.206], [0.0, 0.0, 2.206], [-1.538, 2.664, 2.206], [-3.077, 5.329, 2.206], [-1.538, 0.888, 2.831], [-3.077, 3.553, 2.831], [-6.153, -1.776, 2.831], [-1.538, 6.217, 2.831], [-3.077, -1.776, 2.831], [-4.615, 0.888, 2.831], [-6.153, 3.553, 2.831], [-1.534, 0.889, 4.718], [-3.077, 3.555, 4.722], [-6.154, -1.775, 4.72], [-1.538, 6.211, 4.718], [-3.081, -1.775, 4.719], [-4.613, 0.887, 4.722], [-6.155, 3.55, 4.723], [-6.152, -3.548, 5.354], [-1.537, 4.438, 5.354], [-4.619, -0.889, 5.355], [-6.156, 1.77, 5.345], [-1.538, -0.891, 5.338], [-3.07, 1.778, 5.343], [-4.619, 4.444, 5.349], [-3.064, 1.779, 7.23], [-4.621, 4.45, 7.239], [-1.537, -0.893, 7.212], [-4.62, -0.888, 7.253], [-6.159, 1.769, 7.232], [-1.536, 4.438, 7.252], [-6.155, -3.54, 7.252], [-4.613, 2.662, 7.83], [-3.063, -0.005, 7.86], [-4.614, -2.658, 7.891], [-3.072, 5.338, 7.881], [-6.161, 0.001, 7.884], [-1.539, 2.667, 7.893], [-0.015, 0.001, 7.858], [-4.613, 2.648, 9.714], [-3.122, 0.022, 9.696], [-3.062, 5.242, 9.718], [-6.119, -5.275, 9.691], [-4.604, -2.636, 9.85], [-6.191, 0.003, 9.835], [-1.536, 2.64, 9.856], [-6.192, 1.845, 10.309], [-4.55, 4.408, 10.336], [-6.134, -3.59, 10.412], [-3.109, 1.716, 10.359], [-4.589, -0.815, 10.381], [-1.596, 4.426, 10.447], [-1.532, -0.927, 10.891], [-7.137, 3.071, 12.319], [-4.579, 2.654, 12.076], [-6.417, 0.333, 12.645], [-3.708, 0.296, 12.354], [-4.212, -2.627, 12.592], [-1.663, 2.279, 12.967], [-2.718, 5.517, 13.822], [-0.217, -0.103, 14.548], [-5.595, 3.162, 14.2], [-4.913, -0.889, 14.327], [-4.019, 1.408, 14.514], [-2.507, -0.475, 14.384], [-3.321, 3.54, 15.314], [-5.707, -3.144, 15.232], [-1.044, 4.053, 14.965], [-6.294, 0.935, 15.452], [-3.343, -2.643, 15.212], [-2.635, 6.003, 16.626], [-5.65, 3.158, 16.871], [-1.87, 1.538, 16.596], [-4.721, -0.865, 16.908], [-5.69, -3.086, 18.063], [-2.57, -0.42, 18.322], [-6.408, 0.896, 18.07], [-3.263, 3.579, 17.992], [-0.236, 0.03, 18.828], [-3.346, -2.67, 18.807], [-0.981, 4.024, 18.833], [-4.126, 1.377, 18.886], [-2.573, 5.783, 19.331], [-5.634, 3.152, 19.567], [-1.818, 1.804, 19.353], [-4.816, -0.871, 19.671], [-3.135, 3.661, 20.825], [-6.586, 0.828, 20.844], [-2.343, -0.44, 21.007], [-5.858, -3.088, 20.917]]}, "structure_relaxed_in_r2scan": {"lattice_angstrom": [[-1.538, 7.993, 0.0], [-6.153, -5.329, 0.0], [2.435, -0.238, 37.694]], "species": ["Ga", "Cu", "Ga", "Ga", "Cu", "Cu", "Ga", "Cu", "Cu", "Cu", "Cu", "Cu", "Ga", "Si", "Sc", "Sc", "Sc", "Sc", "C", "C", "C", "C", "C", "C", "C", "Si", "Si", "Si", "Si", "Si", "Si", "Si", "C", "C", "C", "C", "C", "C", "C", "Si", "Si", "Si", "Si", "Si", "Si", "Si", "C", "C", "C", "C", "C", "C", "C", "Si", "Si", "Si", "Si", "Si", "Si", "Si", "C", "C", "C", "C", "C", "C", "C", "Si", "Si", "Si", "Si", "Si", "Si", "Si", "C", "C", "C", "C", "C", "C", "C", "Si", "Si", "Si", "Si", "Si", "Si", "Si", "C", "C", "C", "C", "C", "C", "C", "Si", "Si", "Si", "Si", "Si", "Si", "Si", "C", "C", "C", "C", "C", "C", "C", "Si", "Si", "Si", "Si", "Si", "Si", "Si", "C", "C", "C", "C", "C", "C", "C", "Si", "Si", "Si", "Si", "Si", "Si", "Si", "C", "C", "C", "C", "C", "C", "C", "Si", "Si", "Si", "Si", "Si", "Si", "Sc", "Cu", "Cu", "Sc", "Cu", "Sc", "Sc", "Cu", "Cu", "Cu", "Cu", "Cu", "Ga", "Ga", "Ga", "Cu", "Ga", "Cu", "Sc", "Sc", "Sc", "Sc", "Cu", "Cu", "Cu", "Cu", "Ga", "Ga", "Ga", "Ga", "Cu", "Cu", "Cu", "Cu", "Sc", "Sc", "Sc", "Sc"], "cartesian_positions_angstrom": [[-0.306, 0.728, -15.734], [-6.459, 1.552, -15.268], [-1.152, 4.666, -15.334], [-3.417, -1.948, -14.733], [-2.538, 0.342, -14.765], [-5.812, -2.48, -14.693], [-4.21, 1.979, -14.511], [-3.455, 4.264, -14.7], [-5.837, 3.684, -14.15], [-2.504, 6.599, -14.18], [-5.052, -0.291, -13.888], [-1.919, 2.623, -13.765], [-0.476, 0.783, -13.126], [-6.624, -1.316, -12.441], [-6.225, 1.566, -12.261], [-3.07, 0.208, -11.971], [-2.878, 5.093, -12.019], [-4.557, -2.871, -11.946], [-3.063, -1.782, -10.516], [-6.132, -1.817, -10.481], [-1.61, 0.871, -10.383], [-4.629, 0.925, -10.43], [-1.509, 6.215, -10.389], [-6.157, 3.514, -10.383], [-3.058, 3.608, -10.346], [-6.216, -3.622, -9.801], [-3.092, 1.853, -9.766], [-4.629, -0.862, -9.801], [-1.505, -0.886, -9.779], [-1.495, 4.429, -9.746], [-4.6, 4.396, -9.734], [-6.149, 1.78, -9.681], [-4.617, -0.894, -7.901], [-6.166, -3.554, -7.891], [-1.548, -0.898, -7.878], [-3.089, 1.785, -7.862], [-4.625, 4.453, -7.854], [-1.52, 4.436, -7.856], [-6.154, 1.773, -7.825], [-3.08, 0.002, -7.254], [-4.629, -2.666, -7.249], [-3.073, 5.328, -7.239], [-0.013, 0.002, -7.238], [-1.543, 2.659, -7.237], [-4.614, 2.67, -7.219], [-6.148, -0.006, -7.226], [-4.621, -2.662, -5.35], [-6.149, -0.002, -5.338], [-3.082, -0.002, -5.352], [-4.617, 2.669, -5.333], [-0.006, 0.001, -5.344], [-1.54, 2.662, -5.342], [-3.075, 5.328, -5.344], [-6.156, -3.552, -4.718], [-1.538, 4.439, -4.717], [-4.615, -0.89, -4.717], [-6.156, 1.777, -4.717], [-1.542, -0.888, -4.72], [-3.078, 1.775, -4.718], [-4.618, 4.445, -4.718], [-6.153, -3.553, -2.831], [-1.538, 4.441, -2.831], [-4.615, -0.888, -2.831], [-6.153, 1.776, -2.831], [-1.538, -0.888, -2.831], [-3.077, 1.776, -2.831], [-4.615, 4.441, -2.831], [-1.538, 0.888, -2.204], [-3.077, 3.553, -2.204], [-6.153, -1.776, -2.204], [-1.538, 6.217, -2.204], [-3.077, -1.776, -2.204], [-4.615, 0.888, -2.204], [-6.153, 3.553, -2.204], [-1.538, 0.888, -0.317], [-3.077, 3.553, -0.317], [-6.153, -1.776, -0.317], [-1.538, 6.217, -0.317], [-3.077, -1.776, -0.317], [-4.615, 0.888, -0.317], [-6.153, 3.553, -0.317], [-4.615, -2.664, 0.314], [-6.153, 0.0, 0.314], [-3.077, 0.0, 0.314], [-4.615, 2.664, 0.314], [0.0, 0.0, 0.314], [-1.538, 2.664, 0.314], [-3.077, 5.329, 0.314], [-4.615, -2.664, 2.206], [-6.153, 0.0, 2.206], [-3.077, 0.0, 2.206], [-4.615, 2.664, 2.206], [0.0, 0.0, 2.206], [-1.538, 2.664, 2.206], [-3.077, 5.329, 2.206], [-1.538, 0.888, 2.831], [-3.077, 3.553, 2.831], [-6.153, -1.776, 2.831], [-1.538, 6.217, 2.831], [-3.077, -1.776, 2.831], [-4.615, 0.888, 2.831], [-6.153, 3.553, 2.831], [-1.534, 0.89, 4.718], [-3.079, 3.557, 4.722], [-6.154, -1.775, 4.717], [-1.538, 6.213, 4.715], [-3.082, -1.775, 4.717], [-4.612, 0.888, 4.721], [-6.156, 3.553, 4.722], [-6.153, -3.545, 5.355], [-1.536, 4.439, 5.354], [-4.62, -0.89, 5.354], [-6.155, 1.771, 5.343], [-1.538, -0.892, 5.341], [-3.07, 1.779, 5.345], [-4.62, 4.446, 5.35], [-3.067, 1.779, 7.23], [-4.62, 4.448, 7.241], [-1.539, -0.895, 7.214], [-4.622, -0.888, 7.253], [-6.159, 1.771, 7.228], [-1.534, 4.437, 7.25], [-6.153, -3.538, 7.254], [-4.613, 2.661, 7.829], [-3.065, -0.007, 7.859], [-4.612, -2.657, 7.897], [-3.07, 5.334, 7.887], [-6.164, 0.004, 7.885], [-1.541, 2.665, 7.895], [-0.016, 0.002, 7.852], [-4.612, 2.649, 9.712], [-3.122, 0.021, 9.694], [-3.056, 5.232, 9.728], [-6.112, -5.272, 9.685], [-4.604, -2.629, 9.858], [-6.193, 0.008, 9.828], [-1.532, 2.64, 9.847], [-6.193, 1.842, 10.306], [-4.552, 4.412, 10.341], [-6.135, -3.584, 10.419], [-3.099, 1.717, 10.368], [-4.6, -0.807, 10.384], [-1.58, 4.42, 10.459], [-1.527, -0.927, 10.881], [-7.159, 3.068, 12.321], [-4.576, 2.664, 12.078], [-6.408, 0.326, 12.63], [-3.718, 0.294, 12.351], [-4.207, -2.645, 12.575], [-1.686, 2.296, 12.964], [-2.71, 5.513, 13.78], [-0.204, -0.122, 14.573], [-5.602, 3.148, 14.189], [-4.905, -0.907, 14.323], [-4.035, 1.382, 14.537], [-2.485, -0.477, 14.316], [-3.31, 3.528, 15.253], [-5.722, -3.154, 15.211], [-1.037, 4.059, 14.941], [-6.294, 0.924, 15.456], [-3.341, -2.646, 15.202], [-2.647, 6.009, 16.577], [-5.61, 3.152, 16.84], [-1.905, 1.503, 16.517], [-4.704, -0.846, 16.894], [-5.701, -3.101, 17.999], [-2.572, -0.421, 18.361], [-6.402, 0.9, 18.069], [-3.241, 3.572, 17.982], [-0.232, 0.025, 18.814], [-3.359, -2.671, 18.782], [-0.958, 4.025, 18.849], [-4.132, 1.385, 18.91], [-2.574, 5.784, 19.273], [-5.644, 3.175, 19.538], [-1.805, 1.814, 19.26], [-4.804, -0.856, 19.693], [-3.108, 3.672, 20.806], [-6.615, 0.836, 20.831], [-2.299, -0.447, 21.058], [-5.892, -3.096, 20.901]]}}], "notes_on_the_results": {"notes": ["the search could add or remove atoms at the chemical potentials given, as if from a reservoir, and the interface energy includes what that gained; had the two crystals been their only source, with pure elements left over, the same cells would give 1.65 J/m², or less if those elements reacted in turn"]}, "run_times": ["structure search with the learned potential PET-MAD, 2 runs (181 to 217 atoms): 1,039 to 1,140 s each on 16 vCPUs (AMD EPYC).", "r²SCAN relaxation in our DFT code, 2 runs (181 to 217 atoms): 141 to 218 s each on 16 vCPUs (AMD EPYC, Intel Xeon).", "r²SCAN single point in our DFT code (217 atoms): 1,343 s on 16 vCPUs (AMD EPYC).", "r²SCAN single point in our DFT code (181 atoms): 248 s on 16 vCPUs (Intel Xeon)."]}